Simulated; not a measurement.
{"formula": "TlNpMoO6", "space_group": "P-31c", "property": "refractive index and optical absorption", "method": {"name": "r²SCAN by independent particles, moved to HSE06's gap, without excitons, local fields, phonons or spin–orbit coupling", "program": "dft", "known_error": "We have no test on magnets, and in our tests on 54 other crystals with direct gaps over 1.2 eV, it missed the refractive index measured below the gap by 3% on average."}, "notes": ["Spin–orbit coupling, which is left out, splits a partly filled f shell, and may change the gap and this spectrum markedly.", "The onsets share the error of HSE06's gap. We have no test on such magnets, and in our tests on four magnetic dioxides of actinides HSE06 missed the measured gap by 0.3 eV on average.", "The remaining notes are on the crystal's structure and ground state.", "A partly filled 5f shell has several states in r²SCAN, and a calculation can end in one that is up to 0.1 eV per atom above the lowest, with another gap and another ranking of the magnetic orders.", "The ground state's moments on neptunium are the spins alone, without the orbital moments that spin–orbit coupling brings. The real moments on neptunium, and their order, may be quite different, or they may vanish.", "r²SCAN puts the filled 5f levels of neptunium too high and the empty ones too low, so the real gap may be much wider than r²SCAN's, as it was by 1.5 to 2 eV in our tests of three dioxides.", "r²SCAN can choose the wrong magnetic order, or give one to a crystal that really has none."], "caution": "Some of these results are doubtful; see the notes after them.", "structure": {"cell": {"a": 5.545, "c": 11.825}, "sites": [["Tl", "2b", 0, 0, 0], ["Np", "2c", "1/3", "2/3", 0.25], ["Mo", "2d", "2/3", "1/3", 0.25], ["O", "12i", 0.0279, 0.3984, 0.6588]], "relaxed_in": "r²SCAN", "starting_structure": "a calculated one from the Alexandria database"}, "values": {"refractive_index_at_long_wavelengths": 2.17, "electronic_permittivity": 4.7, "refractive_index_at_589_nm": 2.29, "refractive_index_at_589_nm_by_polarisation": {"across c": 2.37, "along c": 2.11}, "birefringence_at_long_wavelengths": 0.245, "birefringence_at_589_nm": 0.341, "abbe_number": null, "onset_of_direct_absorption_at_1_per_μm_eV": 2.62, "onset_above_band_gap_eV": 0.25, "onset_of_direct_absorption_at_10_per_μm_eV": 4.16, "direct_absorption_at_589_nm_per_μm": 0, "efficiency_of_an_ideal_solar_cell_0.5_μm_thick_by_direct_absorption_percent": 9.0}, "ground_state": {"method": "r²SCAN", "program": "dft", "energy_above_hull_meV_per_atom": 129, "magnetic_order": "ferromagnetic", "kind_of_order_is_decided_in_this_method": false}, "notes_on_the_results": {"notes": ["Every transition is moved up by 1.72 eV, which makes the least direct gap 2.62 eV, as in HSE06. The band gap in HSE06 is 2.36 eV, and without a phonon or the flip of a spin nothing is absorbed between the two.", "The transition across r²SCAN's least direct gap, at M, is weak: its Kane energy 2|p|²/m is 0.05 eV, as a mean over polarisations (0.07 across c and 0.00 along c). That is summed over the 2 transitions within about 0.03 eV of the lowest. The first transition at that point whose mean Kane energy is 1 eV or more lies 2.38 eV higher.", "Some polarisation reaches 1 per μm at 2.62 eV, and at 2.99 eV all of them do, a spread of 0.38 eV. By axis, it is first reached at 2.62 eV across c and 2.99 eV along c.", "Up to 10 eV, the mean ε₂, smoothed by 0.1 eV, has peaks of 1.0 at 2.8 eV, 6.6 at 5.5 eV and 4.7 at 8.4 eV.", "The mean index rises by 0.1879 from 656 to 486 nm, for an Abbe number of 6.9, which doesn't count, since the crystal absorbs at or near those wavelengths.", "Sunlight (AM1.5G) offers 8.0 mA/cm² above the band gap of 2.36 eV, of which a film 500 nm thick on a mirror, with no reflection at its front, absorbs 4.8 by direct transitions. With only the radiative loss of a perfect absorber with that gap, a film's efficiency would be 9.0%. That is as uncertain as the absorption near the edge.", "The shift exceeds the gap that it corrects, so the strength of the absorption near the edge is uncertain. Where that absorption is strong, the index is uncertain too, even at long wavelengths. In a magnet one shift for all transitions is crude, and those within an ion's own shell, which colour many such crystals, are missing. Its magnetic order, with its orbitals, has less symmetry than the given structure, and so adds to any difference between polarisations. Domains, or warmth, would average that part out. With Tl and Np, spin–orbit coupling could lower the edge by anything from almost nothing to about 1.2 eV, and no value from this spectrum is corrected for that. If p, d or f levels of Tl and Np form a band edge, spin–orbit coupling mixes them, which can brighten a weak or forbidden transition, though not one that parity forbids, and can shrink the spread between polarisations. r²SCAN misplaces the f levels of Np, so the transitions from or to them are unreliable.", "The order of its spins splits polarisations that the given structure makes alike, so the spread of the onsets is unsure, and the birefringence may owe something to that order.", "The remaining notes are on the crystal's structure and ground state.", "The magnetic order is undecided, since the lowest states are too close to rank with confidence.", "A distortion to a lower symmetry strains the crystal by up to 2.3% and shifts atoms by up to 0.08 Å, which is averaged out in the structure that is given."]}, "run_times": {"this_property": ["HSE06 single point with band energies, 2 runs (18 atoms, 30 k-points, bands at 6 k-points, spin-polarised): 3.5 to 4.5 min each on 16 vCPUs (AMD EPYC).", "PBEsol+U single point, 2 runs (18 atoms, 12 k-points, spin-polarised): 25 to 26 s each on 4 vCPUs (Intel Xeon).", "PBEsol+U search for the lowest filling of the orbitals (18 atoms, 12 k-points, spin-polarised, light settings): 2.4 min on 4 vCPUs (Intel Xeon).", "r²SCAN single point with independent-particle optics, 2 runs (18 atoms, 120 k-points, spin-polarised): 84 s (1 k-point for the optics, 59 empty bands) and 13 min (97 empty bands, k·p interpolation between the k-points) on 16 vCPUs (Intel Xeon).", "Together these used 6.1 vCPU-hours."]}}